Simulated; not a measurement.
{"formula": "TlPdTeO6", "space_group": "P-31c", "property": "orbital make-up of the electronic states", "method": {"name": "r²SCAN, with Löwdin's projections of the states", "program": "our DFT code", "known_error": "In our tests on 61 crystals, our DFT code and VASP agreed within 0.05 eV on a centre and 1 point on a share nine times in ten, but another choice of orbitals often changes a share by 10 to 60% of itself, and typically moves a centre by 0.1 eV, or by 0.3 for an early metal's d and 0.7 for a metal's p."}, "notes": ["Our DFT code projects the states on free atoms' orbitals, made orthogonal by Löwdin's method, and our own script averages over energy, so counts and shares are approximate.", "A shell's centre is the mean energy of the middle 80% of its filled states, over all its element's atoms, and its marks are the means around their 10% and 90% points. Its count includes its share of the bonds, so a formally empty shell has one too.", "What a shell has below the lowest energy that is counted, as in the 2s bands of N, O and F, is left out, so its count can be short.", "Energies are from the Fermi level, and states are counted down to −12 eV, or −17 for Tl 6s and Te 5s. A shell may have gaps between its marks, so its centre is a mean and needn't be a level. Weight in a distant band can pull a mark far out, and the centre too.", "Densities of states are of both spins, and are converged to about 5%, except beside narrow peaks and in dips. Those at the Fermi level are averaged over about 0.1 eV, so beside a steep edge they take in its tail.", "The rest of the states lies in shells that aren't named, such as most elements' outer s, or in no orbital, as between the atoms. Most metals' empty p shells aren't projected on, so their neighbours' counts and shares take in part of that weight.", "These states are calculated without spin–orbit coupling, which would split Te 5p and Tl 6p."], "values": {"filled_shells": {"Tl 6s": {"electrons_per_atom": 1.1, "centre_eV": -5.29, "lower_mark_eV": -8.5, "upper_mark_eV": -0.1}, "Tl 6p": {"electrons_per_atom": 0.7, "centre_eV": -5.18, "lower_mark_eV": -7.9, "upper_mark_eV": -2.8}, "Pd 4d": {"electrons_per_atom": 8.0, "centre_eV": -4.69, "lower_mark_eV": -7.5, "upper_mark_eV": -1.9}, "Te 5s": {"electrons_per_atom": 0.8, "centre_eV": -11.17, "lower_mark_eV": -12.1, "upper_mark_eV": -6.8}, "Te 5p": {"electrons_per_atom": 1.3, "centre_eV": -7.05, "lower_mark_eV": -8.2, "upper_mark_eV": -3.9}, "O 2p": {"electrons_per_atom": 4.9, "centre_eV": -4.52, "lower_mark_eV": -7.8, "upper_mark_eV": -2.3}}, "states_at_the_fermi_level_per_eV_per_atom": 0.39, "mean_states_per_eV_per_atom_in_ranges_from_the_fermi_level": {"−1.5 to 0 eV": 0.074, "−0.3 to 0 eV": 0.33, "0 to 0.3 eV": 0.3, "0 to 1.5 eV": 0.34}, "shares_at_the_fermi_level_percent": {"O 2p": 37, "Pd 4d": 24, "Tl 6s": 23, "Te 5p": 2, "Te 5s": 1, "Tl 6p": 1, "the rest": 10}, "states_at_the_fermi_level_per_eV_per_atom_of_its_element": {"Tl 6s": 0.83, "Tl 6p": 0.038, "Pd 4d": 0.87, "Te 5s": 0.044, "Te 5p": 0.08, "O 2p": 0.22}}, "structure": {"cell": {"a": 5.243, "c": 9.914}, "sites": [["Tl", "2b", 0, 0, 0], ["Pd", "2c", "1/3", "2/3", 0.25], ["Te", "2d", "2/3", "1/3", 0.25], ["O", "12i", 0.0103, 0.3712, 0.6408]], "relaxed_in": "r²SCAN", "starting_structure": "a calculated one from the Alexandria database"}, "ground_state": {"method": "r²SCAN", "program": "our DFT code", "energy_above_hull_meV_per_atom": 36, "magnetic_order": "none"}, "notes_on_the_results": {"notes": ["Within 1.5 eV of the Fermi level the density of states, per eV and atom and averaged over about 0.1 eV, is highest (0.53) at +0.75 eV. It stays above half of that from +0.48 to +1.18 eV. Unaveraged, it is under 0.002, as in a gap or a very light band, from about −1.63 to −1.08 eV."]}, "run_times": {"this_property": ["Our DFT code, r²SCAN single point with density of states (18 atoms, 256 k-points, 1,575-point k-mesh for the density of states): 69 s on 16 vCPUs (Intel Xeon)."]}}